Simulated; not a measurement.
{"formula": "SiICl2", "space_group": "C2/m", "property": "refractive index and optical absorption", "method": {"name": "r²SCAN+rVV10 by independent particles, moved to HSE06's gap, without excitons, local fields, phonons or spin–orbit coupling", "program": "dft", "known_error": "In our tests on three crystals of molecules or rare-gas atoms the refractive index was 6 to 9% too high, partly because their relaxed cells are denser than the measured ones."}, "notes": ["If p, d or f levels of I form a band edge, spin–orbit coupling mixes them, which can brighten a weak or forbidden transition, though not one that parity forbids, and can shrink the spread between polarisations.", "The onsets rest on HSE06's gap, which is too narrow in such crystals, and leave out excitons, which lower a real edge and so take back much of that error, or reverse it. In our two tests, that gap lay 0.3 and 0.4 eV above the measured edge of absorption.", "Coordinates of k are in the reciprocal axes of the conventional cell.", "The remaining notes are on the crystal's structure and ground state.", "In a crystal of molecules, the gap in r²SCAN+rVV10 was typically 35 to 45% narrower than by G₀W₀ in our tests.", "With spin–orbit coupling a gap in r²SCAN+rVV10 is usually too narrow, so it needn't be nearer the real one than the gap without."], "caution": "Some of these results are doubtful; see the notes after them.", "values": {"refractive_index_at_long_wavelengths": 1.8, "electronic_permittivity": 3.26, "refractive_index_at_589_nm": 1.85, "refractive_index_at_589_nm_by_polarisation": {"at 36° from c": 1.75, "along b": 1.79, "at 17° from a": 1.99}, "birefringence_at_long_wavelengths": 0.206, "birefringence_at_589_nm": 0.235, "abbe_number": 28, "onset_of_direct_absorption_at_1_per_μm_eV": 4.73, "onset_above_band_gap_eV": 0.18, "onset_of_direct_absorption_at_10_per_μm_eV": 5.55, "direct_absorption_at_589_nm_per_μm": 0, "efficiency_of_an_ideal_solar_cell_0.5_μm_thick_by_direct_absorption_percent": 0.0}, "structure": {"cell": {"a": 6.806, "b": 11.114, "c": 7.665, "beta": 108.93}, "sites": [["Si", "4i", 0.0512, 0, 0.1606], ["I", "4i", 0.2571, 0, 0.7469], ["Cl", "8j", 0.2266, 0.1501, 0.2564]], "relaxed_in": "r²SCAN+rVV10", "starting_structure": "a calculated one, made by putting other elements into a structure from the Materials Project or the Crystallography Open Database and relaxing it with the learned potential PET-OMat"}, "ground_state": {"method": "r²SCAN+rVV10", "program": "dft", "energy_above_hull_meV_per_atom": 42, "magnetic_order": "none"}, "notes_on_the_results": {"notes": ["Every transition is moved up by 0.65 eV, which makes the least direct gap 4.72 eV, as in HSE06. The band gap in HSE06 is 4.55 eV, and without phonons nothing is absorbed between the two.", "The transition across r²SCAN+rVV10's least direct gap, at a point near k = (0.29, 1, −0.35), is weak: its Kane energy 2|p|²/m is 0.54 eV, as a mean over polarisations. The first transition at that point whose mean Kane energy is 1 eV or more lies 1.03 eV higher.", "Some polarisation reaches 1 per μm at 4.72 eV, and at 5.33 eV all of them do, a spread of 0.61 eV. The first polarisation lies at 29° from c and the last at 46° from a, 88° apart.", "Up to 12 eV, the mean ε₂, smoothed by 0.1 eV, has peaks of 4.1 at 5.9 eV, 5.7 at 7.9 eV, 6.3 at 9.9 eV and 3.5 at 11.1 eV.", "The mean indices, the absorption, its onsets and the efficiency are from n and k averaged over the three principal polarisations, whose permittivities are the eigenvalues of the complex tensor. The electronic permittivity is the mean of those eigenvalues in the static limit, and so needn't be the mean index squared.", "Spin–orbit coupling, which is left out, narrows the least direct gap by 0.12 eV, and may move the onsets by as much."]}, "run_times": {"this_property": ["HSE06 single point with band energies (8 atoms, 3×3×3 k-mesh, bands at 8 k-points): 14 s on 16 vCPUs (Intel Xeon).", "r²SCAN+rVV10 single point with independent-particle optics (8 atoms, 63 k-points, 83 bands, k·p interpolation between the k-points): 19 s on 4 vCPUs (AMD EPYC).", "r²SCAN+rVV10 single point with independent-particle optics (8 atoms, 63 k-points, 1 k-point for the optics, 23 empty bands): 13 s on 4 vCPUs (AMD EPYC).", "Together these used 5.9 vCPU-minutes."]}}